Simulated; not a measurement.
{"formula": "NaCaP3O9", "space_group": "P-1", "property": "electronic permittivity and Born charges", "method": {"name": "HSE06 perturbation theory, with the ions held, on the structure from r²SCAN", "program": "dft", "known_error": "In our tests of HSE06 on 19 crystals without moments, the electronic permittivity was typically 2% from the measured one, and at worst 35% too low."}, "notes": ["The indices and the reflectance, at normal incidence, hold well below the gap and above the vibrations, and the polarisability is by Clausius and Mossotti's relation. A single permittivity is a mean over directions, and the single index and the reflectance follow from the mean electronic permittivity. The principal indices are listed lowest first, and the birefringence is their spread.", "Tensors have x along a and y in the plane of a and b, and a Born tensor is that of the atom at its site's listed position, with a row for each direction of the field. An element's sites are numbered in the structure's order.", "The structure's stability wasn't tested in HSE06.", "The remaining notes are on the crystal's structure and ground state.", "The gap in r²SCAN is typically 20 to 30% too narrow, by our tests."], "values": {"electronic_permittivity": 2.44, "refractive_index": 1.56, "principal_refractive_indices": [1.547, 1.561, 1.576], "birefringence": 0.028, "reflectance_below_the_gap": 0.048, "electronic_polarisability_Å3_per_formula_unit": 13.5, "electronic_permittivity_tensor": [[2.48, 0.01, 0.01], [0.01, 2.42, 0.02], [0.01, 0.02, 2.41]], "born_charges_e": [{"site": "Na", "mean": 1.16, "tensor": [[1.15, -0.02, -0.02], [-0.03, 1.18, -0.04], [-0.05, -0.02, 1.13]]}, {"site": "Ca", "mean": 2.52, "tensor": [[2.3, 0.04, 0.07], [0.02, 2.71, -0.1], [0.15, -0.13, 2.53]]}, {"site": "P1", "mean": 3.59, "tensor": [[4.34, -0.01, 0.01], [0.03, 3.26, 0.47], [0.14, 0.02, 3.17]]}, {"site": "P2", "mean": 3.41, "tensor": [[3.42, 0.37, 0.12], [0.08, 3.31, -0.01], [-0.09, 0.61, 3.5]]}, {"site": "P3", "mean": 3.5, "tensor": [[4.09, -0.28, 0], [-0.03, 3.2, 0.2], [-0.06, 0.07, 3.21]]}, {"site": "O1", "mean": -1.84, "tensor": [[-3.64, 0.56, 0.03], [0.46, -0.96, 0.04], [0.04, 0.07, -0.91]]}, {"site": "O2", "mean": -1.48, "tensor": [[-1.42, -0.1, 0.21], [-0.05, -1.35, 0.22], [0.18, 0.42, -1.67]]}, {"site": "O3", "mean": -1.49, "tensor": [[-1.39, 0.28, 0.06], [0.24, -2.04, -0.2], [0.05, -0.2, -1.05]]}, {"site": "O4", "mean": -1.71, "tensor": [[-1.82, -0.95, -0.89], [-0.74, -1.61, -0.62], [-0.69, -0.64, -1.71]]}, {"site": "O5", "mean": -1.5, "tensor": [[-1.18, -0.02, -0.09], [0.01, -1.09, -0.13], [-0.11, -0.14, -2.24]]}, {"site": "O6", "mean": -1.44, "tensor": [[-1.19, -0.05, 0], [-0.04, -1.72, 0.59], [0.04, 0.28, -1.4]]}, {"site": "O7", "mean": -1.53, "tensor": [[-1.23, 0.05, -0.07], [0, -1.81, 0.29], [-0.05, 0.3, -1.55]]}, {"site": "O8", "mean": -1.54, "tensor": [[-1.46, -0.41, -0.17], [-0.44, -1.89, -0.27], [-0.19, -0.2, -1.26]]}, {"site": "O9", "mean": -1.63, "tensor": [[-1.97, 0.54, 0.74], [0.49, -1.19, -0.42], [0.65, -0.44, -1.75]]}]}, "structure": {"cell": {"a": 6.734, "b": 6.943, "c": 7.633, "alpha": 83.57, "beta": 81.29, "gamma": 82.87}, "sites": [["Na", "2i", 0.0353, 0.1257, 0.1595], ["Ca", "2i", 0.4869, 0.7741, 0.863], ["P", "2i", 0.1157, 0.6147, 0.2198], ["P", "2i", 0.3106, 0.8351, 0.4477], ["P", "2i", 0.3329, 0.298, 0.7762], ["O", "2i", 0.1222, 0.3646, 0.7111], ["O", "2i", 0.1598, 0.7677, 0.0689], ["O", "2i", 0.1805, 0.4061, 0.1968], ["O", "2i", 0.191, 0.669, 0.3958], ["O", "2i", 0.2622, 0.8432, 0.6436], ["O", "2i", 0.2855, 0.0154, 0.3247], ["O", "2i", 0.328, 0.1167, 0.9043], ["O", "2i", 0.4191, 0.4573, 0.8448], ["O", "2i", 0.4569, 0.2563, 0.5859]], "relaxed_in": "r²SCAN", "starting_structure": "a calculated one from the Materials Project"}, "ground_state": {"method": "r²SCAN", "program": "dft", "energy_above_hull_meV_per_atom": 0, "magnetic_order": "none"}, "run_times": {"this_property": ["HSE06 single point (28 atoms, 8 k-points): 14 s on 16 vCPUs (AMD EPYC).", "HSE06 DFPT permittivity and Born charges with their ground state (28 atoms, 8 k-points, further k-points of its own for the field's response): 71 s on 16 vCPUs (AMD EPYC).", "Together these used 23 vCPU-minutes."]}}